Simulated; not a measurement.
{"formula": "NaGdCu6O8", "space_group": "Pm-3", "property": "Mössbauer parameters", "of": {"nucleus": "155Gd"}, "method": {"name": "r²SCAN", "program": "dft", "known_error": "In our tests its isomer shifts missed 17 measured ones by 0.02 mm/s on average, of a range of 0.7."}, "notes": ["The parameters are for atoms at rest. Velocities are for the γ ray of 86.5 keV. They are calculated without the U, on the structure and in the magnetic order that r²SCAN+U gave. The coupling is eQVzz, for the ground level's tabulated quadrupole moment Q of +1270 mb (Stone, IAEA, INDC(NDS)-0833, 2021).", "The isomer shift is against a source in SmPd₃, from the density at the nucleus by a straight line that is fitted to the measured shifts of 17 sites. Thirteen of those sites are in closely related silicides, and none is in an oxide. In our tests on three metals, Vzz was 0.4 to 1.6 times the measured one.", "Spin–orbit coupling is left out, which can move the gradients at and beside Gd. In our tests it moved some heavy elements' by next to nothing, and Bi's in Bi₂Se₃ by over half.", "The gradients are those of the magnetic state, whose order, uneven filling of the orbitals or slight distortion can give a site a gradient or an asymmetry that the structure's symmetry forbids.", "The remaining notes are on the crystal's structure and ground state.", "In our tests on ten oxides and oxychlorides of divalent Cu, the gap in r²SCAN with a U missed measured ones by 0.4 eV on average, and was from 1.0 too narrow to 0.4 too wide.", "r²SCAN+U can choose the wrong magnetic order, or give one to a crystal that really has none."], "caution": "The crystal's structure or ground state is in some doubt; see the notes after the results.", "values": {"sites": {"Gd": {"isomer_shift_mm_per_s": 0.5, "quadrupole_coupling_mm_per_s": 0.41, "Vzz_1e21_V_per_m2": 0.92, "asymmetry": 0.42, "Vzz_axis": "at 86° to its shortest bond (to O)"}}}, "structure": {"cell": {"a": 5.556}, "sites": [["Na", "1a", 0, 0, 0], ["Gd", "1b", 0.5, 0.5, 0.5], ["Cu", "6f", 0.2418, 0, 0.5], ["O", "8i", 0.2531, 0.2531, 0.2531]], "relaxed_in": "r²SCAN+U (U = 3 eV on Cu)", "starting_structure": "a calculated one, made by putting other elements into a structure from the Materials Project or the Crystallography Open Database and relaxing it with the learned potential PET-OMat"}, "ground_state": {"method": "r²SCAN+U", "program": "dft", "energy_above_hull_meV_per_atom": 20, "magnetic_order": "antiferromagnetic"}, "notes_on_the_results": {"notes": ["No hyperfine field is given, since in our tests at Eu and Gd its contact part was 3 to 8 times the whole measured field.", "The structure's symmetry would allow no gradient at Gd, but the magnetic order, or a distortion too slight to be shown, breaks that symmetry.", "The remaining notes are on the crystal's structure and ground state.", "In its magnetic order, a distortion strains the crystal by up to 0.5% and shifts atoms by up to 0.04 Å, which is averaged out in the structure that is given.", "The electrons with a U may settle in several states, and this is the lowest that a search found in this cell."]}, "run_times": {"this_property": ["r²SCAN single point (32 atoms, 24 k-points, spin-polarised): 2.4 min on 16 vCPUs (Intel Xeon).", "r²SCAN single point (32 atoms, 120 k-points, spin-polarised): 16 min on 32 vCPUs (Intel Xeon).", "r²SCAN single point with electric field gradients (32 atoms, 120 k-points, spin-polarised): 8.3 min on 16 vCPUs (Intel Xeon).", "Together these used 12 vCPU-hours."]}}